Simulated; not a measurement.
{"formula": "CsKNpF6", "space_group": "P-31c", "property": "orbital make-up of the electronic states", "method": {"name": "r²SCAN+U (U = 1 eV on Np), with Löwdin's projections of the states", "program": "dft", "known_error": "We haven't tested it with a U on an f shell, and without a U another choice of orbitals often changes a share by 10 to 60% of itself, and typically moves a centre by 0.1 eV, or by 0.3 for an early metal's d and 0.7 for a metal's p."}, "notes": ["The DFT code projects the states on free atoms' orbitals, made orthogonal by Löwdin's method, and our own script averages over energy, so counts and shares are approximate.", "A shell's centre is the mean energy of the middle 80% of its filled states, over all its element's atoms, and its marks are the means around their 10% and 90% points. Its count includes its share of the bonds, so a formally empty shell has one too.", "What a shell has below the lowest energy that is counted, as in the 2s bands of N, O and F, is left out, so its count can be short.", "Energies are from the valence-band top, and states are counted down to −12 eV, or −17 for Cs 5p and K 3p. A shell may have gaps between its marks, so its centre is a mean and needn't be a level. Weight in a distant band can pull a mark far out, and the centre too.", "The U lowers the filled states of the shell that it acts on and raises the empty ones, so these figures depend on its size.", "In reality the 5f states of Np are much changed by spin–orbit coupling and by correlation, which are left out, so their figures are only a rough guide.", "The shares of the highest filled and the lowest empty state are means over any states that are degenerate with them. Those within 0.3 eV can differ, since a flatter band nearby can outweigh that state.", "The rest of the states lies in shells that aren't named, such as most elements' outer s, or in no orbital, as between the atoms. Most metals' empty p shells aren't projected on, so their neighbours' counts and shares take in part of that weight.", "The empty d shell of Cs isn't projected on, so the other atoms' shares take in part of that weight.", "The d shell of Np is wide enough to take in part of the neighbours' states, so its weight in the filled states can be too high.", "These states are calculated without spin–orbit coupling, which would split Cs 5p.", "The remaining notes are on the crystal's structure and ground state.", "The ground state's moments on neptunium are the spins alone, without the orbital moments that spin–orbit coupling brings. The real moments on neptunium, and their order, may be quite different, or they may vanish.", "With spin–orbit coupling a gap in r²SCAN+U is usually too narrow, so it needn't be nearer the real one than the gap without.", "r²SCAN+U can choose the wrong magnetic order, or give one to a crystal that really has none."], "caution": "The crystal's structure or ground state is in some doubt; see the notes after the results.", "values": {"filled_shells": {"Cs 5p": {"electrons_per_atom": 6.0, "centre_eV": -6.66, "lower_mark_eV": -6.7, "upper_mark_eV": -5.7}, "K 3p": {"electrons_per_atom": 6.0, "centre_eV": -11.83, "lower_mark_eV": -11.9, "upper_mark_eV": -11.8}, "Np 6d": {"electrons_per_atom": 1.2, "centre_eV": -4.22, "lower_mark_eV": -4.8, "upper_mark_eV": -4.0}, "Np 5f": {"electrons_per_atom": 3.6, "centre_eV": -0.81, "lower_mark_eV": -3.6, "upper_mark_eV": 0.0}, "F 2p": {"electrons_per_atom": 5.6, "centre_eV": -3.55, "lower_mark_eV": -4.4, "upper_mark_eV": -2.9}}, "shares_within_0.3_eV_of_the_valence_band_top_percent": {"Np 5f": 87, "F 2p": 12, "the rest": 1}, "shares_within_0.3_eV_of_the_conduction_band_bottom_percent": {"Np 5f": 93, "F 2p": 6, "the rest": 1}, "shares_of_the_highest_filled_state_percent": {"Np 5f": 87, "F 2p": 12, "the rest": 1}, "shares_of_the_lowest_empty_state_percent": {"Np 5f": 99, "F 2p": 1}, "other_spins_edge_below_the_valence_band_top_eV": 2.74, "other_spins_edge_above_the_conduction_band_bottom_eV": 0.24, "top_and_bottom_have_opposite_spins": false}, "structure": {"cell": {"a": 6.661, "c": 11.553}, "sites": [["Cs", "2b", 0, 0, 0], ["K", "2c", "1/3", "2/3", 0.25], ["Np", "2d", "2/3", "1/3", 0.25], ["F", "12i", 0.0528, 0.4004, 0.6474]], "relaxed_in": "r²SCAN+U (U = 1 eV on Np)", "starting_structure": "a calculated one from the Alexandria database"}, "ground_state": {"method": "r²SCAN+U", "program": "dft", "energy_above_hull_meV_per_atom": 57, "magnetic_order": "ferromagnetic", "kind_of_order_is_decided_in_this_method": false}, "notes_on_the_results": {"notes": ["The highest energy at which Cs 5p holds most of the states is −6.59 eV, and the next band begins 1.90 eV above that. The highest energy at which K 3p holds most of the states is −11.79 eV, and the next band begins 5.05 eV above that.", "The remaining notes are on the crystal's structure and ground state.", "The magnetic order is undecided, since the lowest states are too close to rank with confidence.", "The electrons with a U may settle in several states, and this is the lowest that a search found in this cell."]}, "run_times": {"this_property": ["r²SCAN+U single point with density of states (18 atoms, 75 k-points, 500-point k-mesh for the density of states, spin-polarised): 74 s on 16 vCPUs (Intel Xeon)."]}}